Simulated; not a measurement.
{"formula": "SnSbO4", "space_group": "Cmmm", "property": "Mössbauer parameters", "of": {"nucleus": "119Sn"}, "method": {"name": "r²SCAN", "program": "dft", "known_error": "In our tests its isomer shifts missed 27 measured ones by 0.12 mm/s on average, and its splittings were typically a quarter off, and too large for tin(II)."}, "notes": ["The parameters are for atoms at rest. Velocities are for the γ ray of 23.87 keV. The splitting has the sign of eQVzz, for the excited level's tabulated quadrupole moment Q of −132 mb (Stone, IAEA, INDC(NDS)-0833, 2021).", "The isomer shift is against CaSnO₃ or SnO₂, from the density at the nucleus by a straight line that is fitted to the measured shifts of 27 sites. How well it ranks similar crystals hasn't been tested.", "Spin–orbit coupling is left out, which can move the gradients at and beside Sn and Sb. In our tests it moved some heavy elements' by next to nothing, and Bi's in Bi₂Se₃ by over half."], "structure": {"cell": {"a": 6.772, "b": 6.862, "c": 6.591}, "sites": [["Sn", "4k", 0, 0, 0.2468], ["Sb", "2b", 0.5, 0, 0], ["Sb", "2c", 0.5, 0, 0.5], ["O", "4i", 0, 0.2002, 0], ["O", "4j", 0, 0.1817, 0.5], ["O", "8o", 0.3045, 0, 0.2235]], "relaxed_in": "r²SCAN", "starting_structure": "a calculated one from the Alexandria database"}, "values": {"sites": {"Sn": {"isomer_shift_mm_per_s": 0.23, "quadrupole_splitting_mm_per_s": -0.59, "Vzz_1e21_V_per_m2": 6.69, "asymmetry": 0.64, "Vzz_axis": "along b"}}}, "ground_state": {"method": "r²SCAN", "program": "dft", "energy_above_hull_meV_per_atom": 118, "magnetic_order": "none"}, "notes_on_the_results": {"notes": ["By Löwdin's projections, Sn's valence shell holds 0.86 s and 1.44 p electrons, of which the p orbital along the axis of Vzz holds 0.47 electrons, and the two across it 0.49 each on average. These counts move charge from anions to cations, so they compare only between sites with like neighbours, and to about 0.03 electron. In our tests an imbalance of under 0.2 electron followed the gradient poorly. In a few test crystals an s electron was worth about +3.6 mm/s of shift, and a p electron −0.4.", "The remaining notes are on the crystal's structure and ground state.", "At its size, the gap in r²SCAN is typically 20 to 40% too narrow, by our tests, and can be under half the real one."]}, "run_times": {"this_property": ["r²SCAN single point with electric field gradients (12 atoms, 256 k-points): 16 s on 4 vCPUs (AMD EPYC).", "r²SCAN single point (12 atoms, 256 k-points): 20 s on 4 vCPUs (AMD EPYC).", "Together these used 2.4 vCPU-minutes."]}}